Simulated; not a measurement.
{"formula": "Ba2FeNi2N2", "space_group": "Cmce", "property": "surface energy and work function", "of": {"face": "(0 0 1)", "termination": "half a plane of Fe, with Ba at 0.66 Å beneath it as cut"}, "method": {"name": "r²SCAN on a slab", "program": "dft", "known_error": "In our r²SCAN tests on four faces of Fe and Ni, work functions were 0.25 to 1.0 eV too low, and Fe's mean surface energy matched measurement; other magnets' are untested."}, "notes": ["The slab was started in the crystal's magnetic order, and no other was tried at the face.", "The surface stress is rough: in our test on one face of a metal, it went from 0.8 to 1.9 N/m with the mesh and the thickness.", "The moments are sizes, for each element's outermost atoms, however deep those lie. Each is within a sphere whose radius is about 0.4 of its atom's shortest bond, so a change in that bond at the face changes the value by that alone.", "The cut leaves half of one plane on each side, and a face that ends in a whole plane can have very different values.", "The slab is bare and stoichiometric. A learned potential (PET-OMat) chose its cut and starting positions, from which r²SCAN relaxed it. A reconstruction may have been missed, and no other thickness was tried.", "The remaining notes are on the crystal's structure and ground state.", "r²SCAN can give a metal moments that are too large, or that the real one lacks, and can choose the wrong order."], "caution": "The crystal's structure or ground state is in some doubt; see the notes after the results.", "structure": {"cell": {"a": 7.121, "b": 10.426, "c": 7.506}, "sites": [["Ba", "8f", 0, 0.1663, 0.4126], ["Fe", "4a", 0, 0, 0], ["Ni", "8e", 0.25, 0.4239, 0.25], ["N", "8f", 0, 0.0745, 0.7733]], "relaxed_in": "r²SCAN", "starting_structure": "a calculated one, made by putting other elements into a structure from the Materials Project or the Crystallography Open Database and relaxing it with the learned potential PET-OMat", "slab": {"atoms": 56, "thickness_A": 15.0, "surface_cell": {"a": 7.12, "b": 10.43, "gamma": 90.0}}}, "values": {"surface_energy_J_per_m2": 0.86, "work_function_eV": 2.26, "tensile_surface_stress_averaged_over_directions_N_per_m": 1.5, "outer_atoms_move_out_from_slab_middle_A": {"Fe": -0.22}, "moment_within_spheres_of_topmost_atoms_μB": {"Fe": 2.68, "Ni": 0.43}, "their_moment_within_spheres_in_the_crystal_μB": {"Fe": 2.45, "Ni": 0.33}}, "ground_state": {"method": "r²SCAN", "program": "dft", "energy_above_hull_meV_per_atom": 64, "magnetic_order": "antiferromagnetic"}, "notes_on_the_results": {"notes": ["The cut breaks 10.8 Ba–Ni (3.24 Å), 5.4 Ba–Fe (3.54 to 3.55 Å), 5.4 Ba–N (2.87 Å), 5.4 Fe–Ni (2.71 Å) and 2.7 Fe–N (1.87 Å) bonds per nm², for the two new faces together.", "Another cut of this face gives 0.87 J/m², as the mean of its two sides.", "The remaining notes are on the crystal's structure and ground state.", "The crystal's relaxation began in space group Aea2 with 14 atoms in the primitive cell, and ended within 0.03 Å of the higher symmetry of space group Cmce.", "Without a U, r²SCAN may turn an insulating nitride with moments into a metal: in our tests HSE06 opened a gap of over 0.3 eV in 12 of 40 such metals."]}, "run_times": {"this_property": ["The learned potential PET-OMat, first guess at the structure, which DFT may not use (28 atoms): 10 s on 4 vCPUs (AMD EPYC).", "The learned potential PET-OMat, screening and relaxations of candidate slabs, 4 runs: from 1.7 min (at most 96 atoms, 1 face) to 7.9 min (at most 96 atoms, 8 faces) on 16 vCPUs, summing to 17 min.", "r²SCAN relaxation in a fixed cell, 5 runs (spin-polarised, cell with vacuum): from 2.2 min (28 atoms, 30 k-points, 10 steps) to 12 min (56 atoms, 15 k-points, 7 steps) on 16 vCPUs, summing to 43 min.", "r²SCAN single point, 8 runs (spin-polarised): from 71 s (28 atoms, 432 k-points) to 12 min (56 atoms, 40 k-points, cell with vacuum) on 16 vCPUs (AMD EPYC), summing to 39 min.", "r²SCAN single point with band energies (56 atoms, 40 k-points, bands at 17 k-points, spin-polarised, cell with vacuum): 15 min on 16 vCPUs (AMD EPYC).", "Together these used 30 vCPU-hours.", "These runs were for 5 cuts of its faces together."]}}